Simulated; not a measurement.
{"material": "amorphous Si₇₀Y₃₀ oxynitride with 40% N", "family": "silicate, aluminate and oxynitride glasses", "design": {"Al": 0, "Mg": 0, "Sr": 0, "La": 0, "Y": 30, "Sc": 0, "Ta": 0, "Ti": 0, "nitrogen": 40}, "nominal_atomic_percent": {"Si": 27.54, "Y": 11.8, "O": 36.39, "N": 24.26}, "method": "A learned potential (a NEP fitted to r²SCAN) cooled 16 melts of about 400 atoms from 4080 K at 7 K/ps in LAMMPS. Anions were kept from pairing in the melts, and any percentage of N in the name is of the anions. The densities and neighbours are the potential's, at 300 K, over the 16 that stayed amorphous. The mean coordination counts the anions around a cation, which lie within 2.1 Å of Si and 3 Å of Y, or 0.1 Å more for nitrogen. The neighbours are counted in the same way. The rest are means over small cells, which the potential quenched faster. r²SCAN in the DFT code relaxed the atoms without spin, in a cell whose volume the potential had set, and HSE06 was run on the result. A gap lies between a cell's highest filled and lowest empty levels at Γ, so tail and defect states count. The formation energy is from the elements' crystals and O₂ and N₂ molecules, with no correction. The quench is many orders of magnitude faster than any real melt's, and the glass has no hydrogen or pores, so a deposited film may be denser or lighter. This composition may crystallise, unmix or lose nitrogen when it is really melted.", "check_against_measurements": {"summary": "This method's density was compared with 56 measurements on bulk silicate, aluminate and oxynitride glasses, of which 23 were new after the potential's last refit. It was 4% low on average and 11% low at worst, in the only glass with Ta, and a change between two glasses was off by 3.7% (root mean square). Only one glass had Ti, and every one with nitrogen also had Mg, Sr, Sc, Y or La. The number density is the same quantity over the known mean mass, so it has the same errors. No deposited film was compared, and nor was any gap, formation energy or coordination number.", "properties": {"density": {"bar": "met", "least_change_taken_as_resolved": "8%"}, "number density": {"bar": "met", "least_change_taken_as_resolved": "8%"}}}, "density_g_per_cm3": {"mean": 3.548, "standard_error": 0.012}, "atoms_per_nm3": {"mean": 77.855, "standard_error": 0.26}, "mean_coordination": {"mean": 4.755, "standard_error": 0.012}, "formation_energy_ev_per_atom": {"mean": -2.374, "standard_error": 0.007}, "r2scan_gap_ev": {"mean": 3.436, "standard_error": 0.088}, "hse06_gap_ev": {"mean": 4.321, "standard_error": 0.094}, "each_glass_density_g_per_cm3": [3.567, 3.602, 3.586, 3.529, 3.604, 3.533, 3.615, 3.53, 3.607, 3.538, 3.547, 3.53, 3.458, 3.508, 3.551, 3.458], "neighbours": {"Si": {"O": {"number": 1.911, "distance_angstrom": 1.655}, "N": {"number": 2.09, "distance_angstrom": 1.728}}, "Y": {"O": {"number": 4.333, "distance_angstrom": 2.385}, "N": {"number": 2.184, "distance_angstrom": 2.501}}}, "small_cells": {"asked": 6, "relaxed": 6, "with_hse06": 6, "whose_relaxation_ended_early": 0, "with_crystalline_order": 0}, "run_times": ["a learned potential's quench at 7 K/ps in LAMMPS, 4 melts to a run, 4 runs (399 atoms): 4,583 to 5,298 s each on 4 vCPUs (AMD EPYC).", "a learned potential's quench of 6 small cells in LAMMPS (79 atoms): 257 s on 4 vCPUs (AMD EPYC).", "r²SCAN relaxation, 6 runs (79 to 81 atoms): 21 to 107 s each on 16 vCPUs (AMD EPYC).", "r²SCAN single point, 6 runs (79 to 81 atoms): 6 to 12 s each on 16 vCPUs (AMD EPYC, Intel Xeon).", "HSE06 single point, 6 runs (79 to 81 atoms): 11 to 25 s each on 16 vCPUs (AMD EPYC)."]}